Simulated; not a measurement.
{"formula": "Rb5N2I4", "space_group": "P2/m", "property": "relaxed structure and formation energy", "method": {"name": "r²SCAN+rVV10", "program": "dft"}, "notes": ["The values with spin–orbit coupling rest on a further run, with no atom moved and the spins started along c. All the others leave it out.", "The hull is built from a list of measured and predicted phases of these elements, in the same method. Most of those were relaxed by a learned potential and then loosely by DFT, which in a few left the potential's cell as it was.", "A label such as Rb1 counts that element's sites, in the structure's order.", "The formation energy is relative to bcc Rb, N₂ molecules and solid I₂.", "Our list of phases has no other structure of this formula, so none was compared.", "r²SCAN+rVV10 can choose the wrong magnetic order, or give one to a crystal that really has none."], "caution": "Some of these results are doubtful; see the notes after them.", "values": {"formation_energy_eV_per_atom": -1.287, "energy_above_hull_meV_per_atom": 24, "cohesive_energy_eV_per_atom": 3.06, "band_gap_eV": 0.7, "gap_is_direct": false, "least_direct_gap_eV": 0.73, "density_g_per_cm3": 3.81, "volume_Å3_per_atom": 38.11, "magnetic_order": "ferromagnetic", "kind_of_order_is_decided_in_this_method": false, "net_moment_μB_per_formula_unit": 1.0, "formation_energy_with_spin_orbit_eV_per_atom": -1.277, "band_gap_with_spin_orbit_eV": 0.7, "dimensions_of_bonding": 3, "is_polar": false, "nearest_neighbours_Å": {"N–N": 1.17, "Rb–N": 2.81, "Rb–I": 3.68}, "neighbours": {"Rb1": "8 I (4 at 3.78 and 4 at 3.87 Å) [RbI₈ cube]", "Rb2": "2 N at 2.98 and 2.99 Å (23° apart) and 6 I (2 at 3.77, 2 at 3.79 and 2 at 3.84 Å)", "Rb3": "1 N at 2.81 Å and 6 I (2 at 3.68, 2 at 3.71 and 2 at 3.78 Å)", "N": "1 N at 1.17 Å and 3 Rb (1 at 2.81, 1 at 2.98 and 1 at 2.99 Å)", "I1": "8 Rb at 3.68 to 3.87 Å", "I2": "8 Rb (2 at 3.71, 2 at 3.77 and 4 at 3.78 Å)"}, "shortest_distances_of_other_pairs_Å": {"Rb–Rb": 3.98}, "lowest_mixture_of_other_formulas": [{"formula": "RbI", "space_group": "Fm-3m", "share_of_atoms": 0.727, "formation_energy_eV_per_atom": -1.71, "structure_is_from": "the Materials Project"}, {"formula": "RbN2", "space_group": "Cmcm", "share_of_atoms": 0.273, "formation_energy_eV_per_atom": -0.246, "structure_is_from": "Alexandria"}], "energy_above_that_mixture_meV_per_atom": 24}, "structure": {"cell": {"a": 9.519, "b": 4.46, "c": 9.88, "beta": 91.85}, "sites": [["Rb", "1a", 0, 0, 0], ["Rb", "2m", 0.2042, 0, 0.4077], ["Rb", "2m", 0.3917, 0, 0.8241], ["N", "2m", 0.4824, 0, 0.5561], ["I", "2n", 0.1076, 0.5, 0.7005], ["I", "2n", 0.3009, 0.5, 0.1178]], "relaxed_in": "r²SCAN+rVV10", "before_relaxation": {"source": "a calculated one from the Alexandria database", "space_group": "P2/m", "cell": {"a": 9.752, "b": 4.607, "c": 10.168, "beta": 91.93}, "sites": [["Rb", "1a", 0, 0, 0], ["Rb", "2m", 0.2054, 0, 0.4067], ["Rb", "2m", 0.393, 0, 0.8193], ["N", "2m", 0.4824, 0, 0.555], ["I", "2n", 0.1091, 0.5, 0.6993], ["I", "2n", 0.3003, 0.5, 0.1158]]}}, "notes_on_the_results": {"notes": ["DFT reaches this structure both by itself and after a learned potential has taken the relaxation's first steps. No distortion of lower symmetry was looked for, except any that an order of spins or orbitals brings, so the crystal may be unstable against one.", "The magnetic order is undecided, since a rougher run with opposed spins, which are slight within the atomic spheres, ended near or below parallel spins and wasn't followed up.", "The band gap is indirect, from a point near k = (0.5, 0.17, −0.5) to the zone-boundary point k = (0, 0.5, 0). Both edges of the gap belong to the majority spin. The least direct gap within one spin lies at the zone-boundary point k = (0, 0.5, 0). Here k is in the reciprocal axes of the conventional cell.", "Where a spin is spread over several atoms, as here, the gap in r²SCAN+rVV10 was typically about half of HSE06's in our tests."], "on_the_method": {"known_error": "On compounds with a large volume per atom in our tests, it missed measured formation enthalpies by 0.06 eV per atom and volumes by 1.7% on average. Its competing phases and elements may have used any of our builds. Put on one zero, their energies agreed within 0.13 meV per atom in nine of ten, but about one magnetic run in fifty ended in another state."}}, "run_times": {"relaxation_and_ground_state": ["The learned potential PET-MAD, first guess at the structure, which DFT may not use (11 atoms): 23 s on 4 vCPUs (AMD EPYC).", "r²SCAN+rVV10 single point, 8 runs (11 atoms): from 8 s (36 k-points, light settings) to 21 s (24 k-points, spin-polarised) on 4 vCPUs (Intel Xeon), summing to 2.1 min.", "r²SCAN+rVV10 single point, 5 runs (22 atoms, 18 k-points, spin-polarised, light settings): 6 to 19 s each on 16 vCPUs, summing to 68 s.", "r²SCAN+rVV10 relaxation, 6 runs (11 atoms): from 9 s (48 k-points, 5 steps) to 29 s (90 k-points, spin-polarised, 7 steps) on 16 vCPUs (Intel Xeon), summing to 96 s.", "r²SCAN+rVV10 single point with band energies, 3 runs (11 atoms, spin-polarised): from 10 s (36 k-points, bands at 16 k-points) to 28 s (90 k-points, bands at 85 k-points) on 16 vCPUs (Intel Xeon), summing to 58 s.", "r²SCAN+rVV10+SOC single point with band energies (11 atoms, 36 k-points, bands at 16 k-points): 38 s on 16 vCPUs (Intel Xeon).", "Together these used 79 vCPU-minutes."]}}